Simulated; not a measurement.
{"formula": "PdIn", "space_group": "Pm-3m", "property": "dilute substitutional solute", "of": {"solute": "Ta"}, "method": {"name": "r²SCAN supercell, relaxed in a fixed cell and corrected for its strain", "program": "dft", "known_error": "In pure non-magnetic metals, plain r²SCAN missed 22 measured heats of solution by 0.13 eV on average and up to 0.5, 32 changes of volume by 0.6 Å³ and up to 3.8, with transition metals' the worst, and 18 bindings with a vacancy by 0.07 eV and up to 0.2, and all three heats at saturation were 0.3 to 0.7 eV too high; no compound was checked."}, "notes": ["One atom of Ta took the place of one of In or Pd in a supercell of 54 atoms that repeats every 9.8 Å, and the atoms were relaxed in the fixed cell. Each of two unlike sites was calculated.", "The remaining notes are on the crystal's structure and ground state.", "A real form can lie above another if it is made at high pressure or temperature. DFT can also misrank two forms, as r²SCAN puts rutile above anatase, and hcp Co above bcc."], "caution": "The crystal's structure or ground state is in some doubt; see the notes after the results.", "values": {"replaces": "In", "heat_of_solution_from_its_element_eV": 0.64, "chemical_potential_of_the_replaced_atom_for_that_heat_from_its_element_eV": -0.49, "heat_of_solution_at_saturation_eV": 0.73, "change_of_volume_Å3_per_solute_atom": -0.5, "strongest_binding_with_a_neighbouring_vacancy_that_is_not_rare_at_that_chemical_potential_eV": -0.3, "that_vacancy_is_of": "Pd"}, "structure": {"cell": {"a": 3.267}, "sites": [["Pd", "1a", 0, 0, 0], ["In", "1b", 0.5, 0.5, 0.5]], "relaxed_in": "r²SCAN", "starting_structure": "a calculated one from the Materials Project"}, "ground_state": {"method": "r²SCAN", "program": "dft", "energy_above_hull_meV_per_atom": 6, "magnetic_order": "none"}, "notes_on_the_results": {"notes": ["Its heat of solution on In is 0.64 eV, counted from bcc Ta (space group Im-3m). That is for the growth of the host that favours the solute most, with a chemical potential, counted from the element at 0 K, of −0.49 eV for In, in equilibrium with solid Pd₁₃In₉ (structure by analogy) and solid Pd₂In₃ from the Materials Project. The heat would be 1.75 eV on Pd, in the growth that favours each. At saturation the heat on In is 0.73 eV, with chemical potentials, counted from the elements at 0 K, of −0.09 eV for Ta and −0.49 eV for In, in equilibrium with solid Pd₁₃In₉ (structure by analogy), solid Pd₂In₃ from the Materials Project and solid TaPd from the Materials Project. That heat depends on how stable solid Pd₁₃In₉ really is, for which only a predicted structure was used. The higher the heat at saturation, the less dissolves.", "With the Ta on In, relaxing moves the nearest atoms: 8 Pd by 0.12 Å inwards; 6 In by 0.04 Å outwards. The Ta stays on the site, and as nearest neighbours has 8 Pd at 2.71 Å and 6 In at 3.31 Å. By the cell's stress and the host's bulk modulus, each atom of Ta would shrink the crystal by 0.5 Å³, or 3% of a mean atom's volume. The Ta has next to no moment.", "On Pd the Ta would change the volume by +6.8 Å³, and has 8 In at 2.86 Å and 6 Pd at 3.33 Å.", "Its binding energy with a vacancy of Pd at 2.83 Å is −0.30 eV, so they repel. There the Ta, which is on In, moves 0.01 Å towards the empty site. With other neighbours it is 0.00 eV for In at 3.27 Å. Each is counted from the solute and the vacancy in cells of their own, with every cell corrected for its strain. A lone vacancy takes 0.14 eV on Pd and 0.89 eV on In, in the growth for which the heat of solution is given. A kind that takes over 0.3 eV more than the cheapest is rare, and its binding doesn't count.", "No site between the atoms was calculated. Each cell was relaxed again after the Ta, or a lone vacancy's neighbour, had been pushed 0.3 Å off its place, so that no symmetry could hold it. That gained no more than 0.02 eV. A lower form may still have been missed. Zero-point motion and the entropy of vibrations are left out.", "The remaining notes are on the crystal's structure and ground state.", "Another structure of this formula, one built by analogy with a form of PdAl, in space group P2_13, lies 6 meV per atom below the crystal."]}, "run_times": {"this_property": ["Choice of a supercell: 4 s on 16 vCPUs (AMD EPYC).", "r²SCAN single point (2 atoms, 6,912 k-points): 6 s on 4 vCPUs (AMD EPYC).", "r²SCAN single point, 2 runs (2 atoms, 6,912 k-points): 7 to 9 s each on 4 vCPUs (AMD EPYC).", "r²SCAN single point, 14 runs: from 22 s (54 atoms, 3×3×3 k-mesh, spin-polarised) to 2.0 min (53 atoms, 256 k-points) on 16 vCPUs, summing to 12 min.", "r²SCAN relaxation in a fixed cell, 18 runs (3×3×3 k-mesh): from 12 s (54 atoms, 4 steps) to 93 s (53 atoms, 5 steps) on 16 vCPUs (AMD EPYC), summing to 13 min.", "Together these used 6.7 vCPU-hours.", "Its runs, timed or not, include those on the perfect crystal, but not any shared ones behind its elements' energies and its competing phases."]}}